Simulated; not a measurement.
{"formula": "Cs2AgF8", "space_group": "C2/m", "property": "orbital make-up of the electronic states", "method": {"name": "r²SCAN, with Löwdin's projections of the states", "program": "our DFT code", "known_error": "In our tests on 61 crystals, our DFT code and VASP agreed within 0.05 eV on a centre and 1 point on a share nine times in ten, but another choice of orbitals often changes a share by 10 to 60% of itself, and typically moves a centre by 0.1 eV, or by 0.3 for an early metal's d and 0.7 for a metal's p."}, "notes": ["Our DFT code projects the states on free atoms' orbitals, made orthogonal by Löwdin's method, and our own script averages over energy, so counts and shares are approximate.", "A shell's centre is the mean energy of the middle 80% of its filled states, over all its element's atoms, and its marks are the means around their 10% and 90% points. Its count includes its share of the bonds, so a formally empty shell has one too.", "What a shell has below the lowest energy that is counted, as in the 2s bands of N, O and F, is left out, so its count can be short.", "Energies are from the valence-band top, and states are counted down to −12 eV, or −17 for Cs 5p. A shell may have gaps between its marks, so its centre is a mean and needn't be a level. Weight in a distant band can pull a mark far out, and the centre too.", "The shares of the highest filled and the lowest empty state are means over any states that are degenerate with them. Those within 0.3 eV can differ, since a flatter band nearby can outweigh that state.", "The rest of the states lies in shells that aren't named, such as most elements' outer s, or in no orbital, as between the atoms. Most metals' empty p shells aren't projected on, so their neighbours' counts and shares take in part of that weight.", "The empty d shell of Cs isn't projected on, so the other atoms' shares take in part of that weight.", "These states are calculated without spin–orbit coupling, which would split Cs 5p.", "The remaining notes are on the crystal's structure and ground state.", "Where the moments lie on non-metals, the gap in r²SCAN can be far narrower than a hybrid functional's.", "r²SCAN can choose the wrong magnetic order, or give one to a crystal that really has none."], "caution": "The crystal's structure or ground state is in some doubt; see the notes after the results.", "values": {"filled_shells": {"Cs 5p": {"electrons_per_atom": 6.0, "centre_eV": -4.97, "lower_mark_eV": -5.3, "upper_mark_eV": -4.0}, "Ag 4d": {"electrons_per_atom": 8.4, "centre_eV": -6.2, "lower_mark_eV": -7.3, "upper_mark_eV": -2.1}, "F 2p": {"electrons_per_atom": 5.5, "centre_eV": -2.34, "lower_mark_eV": -5.0, "upper_mark_eV": -0.8}}, "shares_within_0.3_eV_of_the_valence_band_top_percent": {"F 2p": 96, "Ag 4d": 2, "the rest": 1}, "shares_within_0.3_eV_of_the_conduction_band_bottom_percent": {"F 2p": 65, "Ag 4d": 33, "the rest": 2}, "shares_of_the_highest_filled_state_percent": {"F 2p": 100}, "shares_of_the_lowest_empty_state_percent": {"F 2p": 63, "Ag 4d": 34, "the rest": 3}, "other_spins_edge_below_the_valence_band_top_eV": 0.53, "other_spins_edge_above_the_conduction_band_bottom_eV": 0.08, "top_and_bottom_have_opposite_spins": false}, "structure": {"cell": {"a": 10.777, "b": 7.439, "c": 5.625, "beta": 105.82}, "sites": [["Cs", "4i", 0.3195, 0, 0.7804], ["Ag", "2a", 0, 0, 0], ["F", "4i", 0.1699, 0, 0.2187], ["F", "4i", 0.4264, 0, 0.356], ["F", "8j", 0.0525, 0.1852, 0.8137]], "relaxed_in": "r²SCAN", "starting_structure": "a calculated one from the Alexandria database"}, "ground_state": {"method": "r²SCAN", "program": "our DFT code", "energy_above_hull_meV_per_atom": 47, "magnetic_order": "ferromagnetic", "kind_of_order_is_decided_in_this_method": false}, "notes_on_the_results": {"notes": ["The highest energy at which Cs 5p holds most of the states is −4.57 eV, and the next band begins 0.50 eV above that.", "The remaining notes are on the crystal's structure and ground state.", "Started from a learned potential's guess instead, DFT relaxes the crystal into another form, with space group I4/mmm and 18.69 Å³ per atom, which is 35 meV per atom lower.", "Another structure of this formula, one from Alexandria in space group C2/m too but with its atoms arranged differently, lies 35 meV per atom below the crystal.", "The magnetic order is undecided, since the lowest states are too close to rank with confidence.", "The gap depends on the order: in r²SCAN and on the same k-points, another state, with opposed spins and no net moment, has a gap that is 0.13 eV wider."]}, "run_times": {"this_property": ["Our DFT code, r²SCAN single point with density of states (11 atoms, 150 k-points, 810-point k-mesh for the density of states, spin-polarised): 21 s on 16 vCPUs (AMD EPYC)."]}}